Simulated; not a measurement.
{"formula": "BAs", "crystal": "BAs", "space_group": "F-43m", "property": "how much a point defect lowers the lattice thermal conductivity", "of": {"defect": "Y on B's site", "site": "4a (0, 0, 0)", "charge": 1, "unpaired_electrons": 1, "masses_amu": {"Y": 88.9, "B": 10.8}, "1e20_per_cm3_as_percent_of_the_atoms": 0.14}, "method": {"programs": "VASP 6.6.1, with our own scripts for the relaxations and force constants", "steps": ["The defect's spin and starting structure were taken from a separate search of ours in VASP, among several structures.", "The aim was to relax it in r²SCAN in supercells of 64 and 216 sites, and in HSE06 and PBEsol in 64, in a uniform background charge, and to take its force constants from moving the nearby atoms by ±0.02 Å, for its scattering of phonons. The runs have a cutoff of 420 eV and one k-point, away from Γ, but for r²SCAN's relaxation in the small supercell, which has 4 symmetric ones."], "sites_in_the_supercells": {"small": 64, "large": 216}}, "no_result": "Relaxed in r²SCAN, in the small supercell with 4 symmetric k-points, its highest filled level lies only 0.09 eV below the lowest empty one of that spin. Its vibrations would then mix those levels, which force constants don't describe.", "structure": {"host": {"cell_in_Å": {"r²SCAN": {"a": 4.787}, "HSE06": {"a": 4.768}, "PBEsol": {"a": 4.778}}, "sites_in_r²SCAN": [["B", "4a", 0.0, 0.0, 0.0], ["As", "4c", 0.25, 0.25, 0.25]], "starting_structure": "a measured one from the Crystallography Open Database"}}, "notes": ["VASP prints its BRMIX warning once in a charged cell's first, rough run, since that starts from neutral atoms' density. That one is harmless."], "run_times": ["r²SCAN relaxation in VASP, 2 runs (64 atoms): 218 to 1,196 s each on 32 vCPUs (AMD EPYC)."]}